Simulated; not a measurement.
{"step": "N2H4* → 2 NH2*", "covered_by": "O*, 9 in the cell, or 8.0 a nm²", "face": "Mo(110)", "about": "Part of a network of reactions for the thermal atomic layer deposition of Mo on itself. The slab was cut from the crystal at rev-vdW-DF2's lattice (a = 3.149 Å), and is 6.7 Å thick, with its lowest 50% of atoms held. In rev-vdW-DF2's tests of this slab with Cl, CO and an adatom, a finer k-mesh than the energies' moved an energy of adsorption by up to 0.03 eV (1.5%), a wider cell (where the site was the same) by 0.02 eV (0.8%), and more held layers by 0.02 eV (0.9%), where the percentages are of those energies' mean size. ", "method": "Plane-wave PAW DFT in our DFT code. rev-vdW-DF2 made the structures and vibrations, from starts that learned potentials proposed, and r²SCAN+rVV10, optB88-vdW and RPBE are single points on those structures. optB88-vdW is close kin to rev-vdW-DF2, so their agreement shows little. RPBE has no dispersion, so it binds large fragments too weakly, to the slab and to each other. A star marks what is adsorbed. Energies are electronic, with no zero-point energy unless they say so. PET-MAD ran with D3 dispersion. The slab is Mo64, with its lowest 32 atoms held, in a cell of 1.12 nm² by 22.5 Å, with a dipole correction. Its k-mesh is 2×2 shifted for structures and 3×3 for energies, which are extrapolated from a Gaussian smearing of 0.2 eV. Each energy had a search for lower electronic states. rev-vdW-DF2's also tested for a magnet, and the other methods have spin only where it found one. In a bond or a structure the slab's atoms are marked (s) and the layer's (l), and z is from the slab's highest atom under the layer alone. Atoms count as bonded within 1.22 times the sum of their covalent radii plus 0.1 Å, and hollows of different stacking aren't told apart. Wavenumbers are with the slab held still, so by the reduced mass the stretch of a bond to one of its atoms is too low, by up to about half where that atom is much the lighter. The layer is held still too, so the stretch of a heavy atom's bond to one of its light atoms can be several times too low. The layer's copies are spectators, and whatever the equation names is added to them. Every structure has that same count, which stay whole on the slab but are arranged anew, and its energy is taken against the layer alone, as its own search arranged it, which needn't be the lowest way. What is added can squeeze the spectators into the rest of a small cell, which can cost more than on a wide face at this coverage. Only a metal atom that is added, bare or in a complex, may bond to spectators, and not if one of its ligands is their like. Any other bond to one counts as another species, and so as another step. Whether such a layer would form, or last at a process's temperature, isn't tested here. Each reactant and product is at its lowest found, in a cell of its own with the whole layer.", "the_layer_alone_in_rev-vdW-DF2": {"copies_by_their_bonds": {"O to 3 Mo": 9}}, "search": "The learned potential PET-MAD began 18 scans and 40 guesses with the bonds half made, tried tops in 112 further arrangements of the spectators, and refined the lowest. DFT tried 3 of its lowest paths, and a lower one may exist. Moves between sites, of the spectators too, are taken to be faster than the step.", "known_errors": ["Against 15 barriers of small molecules on Ru, Rh, Ir and NiAl, derived from measurements (three are those of functionals that match molecular beams, one of them RPBE), the mean absolute error was 0.41 eV (46% of the mean size) in rev-vdW-DF2, 0.50 (55%) in r²SCAN+rVV10, 0.35 (39%) in optB88-vdW and 0.16 (18%) in RPBE. On average rev-vdW-DF2 put the 7 from the gas 0.56 eV (77%) too low, the 5 splittings on the surface 0.29 eV (31%) too low and the 3 recombinations 0.28 eV (22%) too high. In rev-vdW-DF2, 29 differences between them of over 0.2 eV (0.87 on average) were 58% off, and 86% had the right sign. So rev-vdW-DF2 missed our pass mark (0.2 eV and 25%, with differences under 50% off and 85% right in sign). RPBE met it. Trends between faces are barely tested. No measured case had a halogen, a precursor or a large ligand, or was on Mo or a silicide.", "That check is of clean faces. Among spectators only two values were checked, water's binding among O on Ru and CO's barrier to burning among O on Rh (with 0.44 of a layer, against the measured 0.5), and the mean absolute error was 0.18 eV (20% of the mean size) in rev-vdW-DF2, 0.33 (37%) in r²SCAN+rVV10, 0.18 (21%) in optB88-vdW and 0.27 (30%) in RPBE. These are too few for a pass.", "A lower arrangement may exist. A fragment that is no step's reactant has seldom had such a start.", "Of 161 random states and tops on covered faces, a search twice as long from another seed found one lower by over 0.1 eV for 29 (18%), by 1.12 eV at most, and only a higher one for 25. It found one for 1 of the 2 that had none.", "In 14 random cases with no spin in the narrower cells, VASP's r²SCAN+rVV10 gave the saddles' heights over their two ends within 0.008 eV of this program's on average (1.0% of their mean size), and 0.04 eV at worst."], "outcome": "The top is a saddle that was converged on DFT's forces, with a negative curvature along its mode. DFT relaxations from its two sides gave the structures before and after it. Those could stop at 0.05 eV/Å, so either may be a shelf and no true minimum.", "top_above_the_reactants_eV": {"covered": {"rev-vdW-DF2": 0.56, "r²SCAN+rVV10": 0.63, "optB88-vdW": 0.54, "RPBE": 0.58, "range": "0.09 eV, 16% of their mean size (0.09 eV without RPBE)"}, "clean": {"rev-vdW-DF2": 0.28, "r²SCAN+rVV10": 0.39, "optB88-vdW": 0.24, "RPBE": 0.27}}, "top_above_the_free_molecule_eV": {"covered": {"rev-vdW-DF2": -1.19, "r²SCAN+rVV10": -1.23, "optB88-vdW": -1.24, "RPBE": -0.2, "range": "1.04 eV, 108% of their mean size (0.05 eV without RPBE)", "signs": "agree"}, "clean": {"rev-vdW-DF2": -1.45, "r²SCAN+rVV10": -1.49, "optB88-vdW": -1.47, "RPBE": -0.64}}, "top_above_the_products_eV": {"covered": {"rev-vdW-DF2": 2.77, "r²SCAN+rVV10": 3.04, "optB88-vdW": 2.71, "RPBE": 2.59, "range": "0.45 eV, 16% of their mean size (0.33 eV without RPBE)"}, "clean": {"rev-vdW-DF2": 2.93, "r²SCAN+rVV10": 3.17, "optB88-vdW": 2.94, "RPBE": 2.84}}, "reaction_energy_eV": {"covered": {"rev-vdW-DF2": -2.21, "r²SCAN+rVV10": -2.41, "optB88-vdW": -2.17, "RPBE": -2.01, "range": "0.40 eV, 18% of their mean size (0.24 eV without RPBE)", "signs": "agree"}, "clean": {"rev-vdW-DF2": -2.65, "r²SCAN+rVV10": -2.78, "optB88-vdW": -2.7, "RPBE": -2.57}}, "rise_of_the_top_from_the_clean_face_eV": {"rev-vdW-DF2": 0.26, "r²SCAN+rVV10": 0.25, "optB88-vdW": 0.23, "RPBE": 0.44, "range": "0.21 eV, 71% of their mean size (0.03 eV without RPBE)", "signs": "agree"}, "rates": {"about": "By transition-state theory, at kT/h over the highest in free energy of the top and the two sides, with no tunnelling, diffusion or count of equivalent paths. Where two fragments meet, a constant is per site, and is to be multiplied by both coverages. The adsorbate's atoms vibrate harmonically on a rigid slab, with imaginary modes and those under 50 cm⁻¹ raised to that, which understates the entropy of what is loosely bound. They leave out the layer's own vibrations and the entropy of its arrangements.", "°C": [200, 300, 400], "forward": {"rev-vdW-DF2_zero_point_change_to_the_top_eV": -0.1, "rev-vdW-DF2_prefactor_over_the_top_at_300_°C_per_s": "4.1e+12", "log10_rate_constant_per_s": {"rev-vdW-DF2": [7.6, 8.5, 9.2], "r²SCAN+rVV10": [6.8, 7.9, 8.6], "optB88-vdW": [7.8, 8.7, 9.4], "RPBE": [7.4, 8.3, 9.0], "range": [1.0, 0.8, 0.8], "range_without_RPBE": [1.0, 0.8, 0.8]}}, "backward": {"rev-vdW-DF2_zero_point_change_to_the_top_eV": 0.0, "rev-vdW-DF2_prefactor_over_the_top_at_300_°C_per_s": "1.5e+13", "log10_rate_constant_per_s": {"rev-vdW-DF2": [-16.3, -11.1, -7.5], "r²SCAN+rVV10": [-19.2, -13.5, -9.5], "optB88-vdW": [-15.7, -10.6, -7.1], "RPBE": [-14.4, -9.6, -6.2], "range": [4.8, 3.9, 3.3], "range_without_RPBE": [3.5, 2.9, 2.4]}}, "from_the_gas": {"about": "Of an ideal gas that is trapped at every collision, and then either leaves or takes this step, on 15 sites a nm². It assumes a free way to where the path begins, which may be a ready hole in the layer, so the real chance may be orders of magnitude lower.", "collisions_per_site_and_s_at_10_Pa": [14000.0, 13000.0, 12000.0], "log10_chance_per_collision_if_the_way_in_is_free": {"rev-vdW-DF2": [0.0, 0.0, 0.0], "r²SCAN+rVV10": [0.0, 0.0, 0.0], "optB88-vdW": [0.0, 0.0, 0.0], "RPBE": [-2.4, -2.6, -2.8], "range": [2.4, 2.6, 2.8], "range_without_RPBE": [0.0, 0.0, 0.0]}}}, "in_rev-vdW-DF2": {"apart": {"N2H4*": "N to 1 Mo (×2)", "NH2*": "N to 2 Mo"}, "along_the_path": {"before": {"eV_against_the_top_on_the_structures_mesh": -0.46, "parting_N1–N4_Å": 1.46, "bonded": "N to 1 Mo (×2)"}, "top": {"eV_against_the_top_on_the_structures_mesh": 0.0, "parting_N1–N4_Å": 1.83, "bonded": "N to 1 Mo (×2)"}, "after": {"eV_against_the_top_on_the_structures_mesh": -2.62, "parting_N1–N4_Å": 4.63, "bonded": "N to 2 Mo (×2)"}}, "at_the_top": {"bonds_to_the_slab_Å": {"N1–Mo(s)": [2.17], "N4–Mo(s)": [2.15]}, "own_bonds_Å": {"N1–H2": 1.03, "N1–H3": 1.03, "N1–N4": 1.83, "N4–H5": 1.03, "N4–H6": 1.03}, "bader_charge_e": -0.1, "bader_charges_e": {"N1": -0.84, "H2": 0.41, "H3": 0.38, "N4": -0.83, "H5": 0.4, "H6": 0.38}, "work_function_eV": {"the_layer_alone": 5.43, "with_it": 4.41}, "wavenumbers_cm-1": "540i 142 194 226 388 410 577 588 863 915 933 1009 1441 1475 3277 3304 3392 3424", "to_the_nearest_spectators_Å": ["H2–O(l) 2.20", "N4–O(l) 2.49", "N1–O(l) 2.76"], "structure_Å": "N1 0.00 0.00 1.99; H2 0.95 0.26 2.27; H3 -0.44 -0.55 2.74; N4 -0.72 1.68 2.03; H5 -1.54 1.55 2.64; H6 0.00 2.23 2.51; Mo(s) -0.27 -0.78 -0.02; Mo(s) -1.34 1.91 -0.02; O(l) 2.59 0.99 1.00; O(l) -2.78 0.73 1.00; O(l) -0.88 -2.45 1.08"}}, "doubts": ["The barrier to getting through the layer from the gas has no estimate here, and may be what limits this step."], "run_times": ["a search for a fragment's layers with the learned potential PET-MAD (89 atoms): 1,288 s on 16 vCPUs (AMD EPYC).", "anneals by molecular dynamics, and relaxations with a learned potential, and not DFT (73 atoms): 126 s on one shared H100.", "relaxations with a learned potential, and not DFT (73 atoms): 1 s on one shared H100.", "rev-vdW-DF2 relaxation of a slab in our DFT code, 5 runs (73 atoms): 36 to 216 s each on 16 vCPUs (AMD EPYC, Intel Xeon).", "rev-vdW-DF2 single point on a slab in our DFT code, with a search for lower electronic states, 3 runs (73 to 79 atoms): 18 to 922 s each on 16 vCPUs (AMD EPYC, Intel Xeon).", "a search for a fragment's poses with the learned potential PET-MAD (70 atoms): 176 s on 16 vCPUs (AMD EPYC).", "a search for a step's saddles with the learned potential PET-MAD, 2 runs (70 to 79 atoms): 758 to 1,500 s each on 16 vCPUs (AMD EPYC, Intel Xeon).", "a search for a fragment's poses among spectators with the learned potential PET-MAD (79 atoms): 188 s on 16 vCPUs (AMD EPYC).", "rev-vdW-DF2 search for a saddle and its ends in our DFT code, with the learned potential PET-MAD choosing the steps (79 atoms): 883 s on 16 vCPUs (AMD EPYC).", "r²SCAN+rVV10 single point on a slab in our DFT code, with a search for lower electronic states, 2 runs (73 to 79 atoms): 95 to 286 s each on 16 vCPUs (AMD EPYC, Intel Xeon).", "optB88-vdW single point on a slab in our DFT code, with a search for lower electronic states, 2 runs (73 to 79 atoms): 36 to 121 s each on 16 vCPUs (AMD EPYC, Intel Xeon).", "RPBE single point on a slab in our DFT code, with a search for lower electronic states, 2 runs (73 to 79 atoms): 32 to 153 s each on 16 vCPUs (AMD EPYC, Intel Xeon).", "rev-vdW-DF2 force constants of an adsorbate by finite differences in our DFT code (79 atoms): 1,257 s on 16 vCPUs (Intel Xeon)."]}